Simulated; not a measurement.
{"formula": "YB2", "space_group": "P6/mmm", "property": "relaxed structure and ground state", "method": {"name": "vdW-DF-cx", "program": "VASP 6.6.1", "in_general": "The crystal is relaxed with density functional theory in VASP, a plane-wave PAW code, using vdW-DF-cx, a nonlocal van der Waals functional, with spin. DFT starts from a learned potential's guess (PET-MAD or PET-OMat) where that lies near the starting structure, and from the starting structure too where the guess goes far. A few collinear magnetic orders are tried wherever a moment survives, and the relaxation keeps the starting symmetry unless such an order lowers it. All this is at 0 K, for perfectly ordered crystals, without zero-point energy, spin–orbit coupling or a Hubbard U. VASP gives the energies, forces and stresses, and our own optimiser moves the atoms and the cell, with the stress corrected for the finite cutoff."}, "values": {"volume_Å3_per_atom": 11.96, "density_g_per_cm3": 5.11, "formation_energy_eV_per_atom": -0.671, "band_gap_eV": 0.0, "magnetic_order": "none"}, "structure": {"cell": {"a": 3.286, "c": 3.837}, "sites": [["Y", "1a", 0, 0, 0], ["B", "2d", "1/3", "2/3", 0.5]], "relaxed_in": "vdW-DF-cx", "starting_structure": "a measured one from the Crystallography Open Database", "before_relaxation": {"space_group": "P6/mmm", "cell": {"a": 3.304, "c": 3.846}, "sites": [["Y", "1a", 0, 0, 0], ["B", "2d", "1/3", "2/3", 0.5]]}}, "measured": ["Measured at an unlisted temperature: a = 3.304 Å and c = 3.846 Å (High Temperatures-High Pressures 22, 453, 1990; COD 1510853). The relaxed volume is 1.3% smaller."], "notes_on_the_results": {"notes": ["Relaxed YB₂: space group P6/mmm, 3 atoms in the primitive cell, 11.96 Å³ per atom, 5.11 g/cm³", "Neighbours: Y has 12 B at 2.70 Å and 6 Y at 3.29 Å. B has 3 B at 1.90 Å and 6 Y at 2.70 Å.", "Formation energy: −0.671 eV per atom, from hcp Y (space group P6_3/mmc) and α-rhombohedral B (space group R-3m).", "Magnetism: no moments. No lower state came from starting with parallel spins.", "Band gap (vdW-DF-cx): none, so it is a metal. The density of states at the Fermi level, averaged over about 0.1 eV, is 0.32 per eV per atom."]}, "run_times": {"this_calculation": ["VASP, vdW-DF-cx single point, 3 runs (3 atoms, light settings): from 17 s (800 k-points) to 79 s (800 k-points, spin-polarised) on 16 vCPUs, summing to 2.6 min.", "The learned potential PET-OMat, finite-difference Hessian to precondition DFT's relaxation, 2 runs (3 atoms): 9 to 11 s each on 4 vCPUs (Intel Xeon).", "VASP, vdW-DF-cx relaxation, 2 runs (3 atoms): 59 s (648 k-points, 4 steps) and 80 s (3,584 k-points, 3 steps) on 16 vCPUs (AMD EPYC).", "VASP, vdW-DF-cx single point with band energies (3 atoms, 1,440 k-points, bands at 248 k-points): 32 s on 16 vCPUs (AMD EPYC).", "Together these used 89 vCPU-minutes."]}}